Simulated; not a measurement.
{"formula": "Tl2RuCl6", "space_group": "I4/mmm", "property": "magnetic ordering temperature, exchange couplings and magnons", "method": {"name": "r²SCAN+rVV10 fit to collinear orders' energies, with a classical Monte Carlo", "program": "The DFT code and UppASD 6.0.2", "known_error": "On insulators in our tests, it came within a quarter of the measured ordering temperature for 8 of 17, and was mostly too high."}, "notes": ["The couplings are from the energies of collinear orders, with the relaxed crystal held. 12 runs were made, in cells of up to 36 atoms. The k-meshes have 27 to 54 points.", "The magnons are from linear spin-wave theory without anisotropy.", "The Curie–Weiss temperature is much rougher than an ordering temperature, and can have the wrong sign where couplings compete.", "A coupling's neighbours are the number of such pairs that an atom of its first site has, on average.", "With the same couplings, quantum spins S would have mean-field and Curie–Weiss temperatures (S + 1)/S times as large as these classical ones.", "The values leave out spin–orbit coupling.", "The remaining notes are on the crystal's structure and ground state.", "Without a U, the gap in r²SCAN+rVV10 of a compound with moments on an open d shell can be several times too narrow.", "The magnetic orders were compared without spin–orbit coupling, which is strong on Ru, and can change which is lowest.", "r²SCAN+rVV10 can choose the wrong magnetic order, or give one to a crystal that really has none."], "caution": "Some of these results are doubtful; see the notes after them.", "values": {"neel_temperature_K": 25, "mean_field_temperature_K": 40, "curie_weiss_temperature_K": -85, "model_keeps_the_order": true, "magnon_bandwidth_meV": 16, "fastest_magnon_speed_km_per_s": 11, "slowest_magnon_speed_km_per_s": 4.5, "mean_spins_with_what_they_induce_μB": {"Ru": 2.0}, "chief_couplings": [{"pair": "Ru–Ru", "distance_Å": 6.77, "neighbours": 8, "spins": "opposed", "J_meV": -2.02}, {"pair": "Ru–Ru", "distance_Å": 6.98, "neighbours": 4, "spins": "parallel", "J_meV": -1.47}]}, "structure": {"cell": {"a": 6.977, "c": 9.277}, "sites": [["Tl", "4d", 0, 0.5, 0.25], ["Ru", "2a", 0, 0, 0], ["Cl", "4e", 0, 0, 0.2476], ["Cl", "8h", 0.2378, 0.2378, 0]], "relaxed_in": "r²SCAN+rVV10", "starting_structure": "a calculated one, made by putting other elements into a structure from the Materials Project or the Crystallography Open Database and relaxing it with the learned potential PET-OMat"}, "ground_state": {"method": "r²SCAN+rVV10", "program": "dft", "energy_above_hull_meV_per_atom": 0, "magnetic_order": "antiferromagnetic"}, "notes_on_the_results": {"notes": ["They are fitted to E = −Σ J e·e over pairs of unit vectors, so a positive J favours parallel spins. There are 3 couplings, out to 9.3 Å, which take in those of longer bonds. Of the couplings, 1 is too small to tell from none, and taken as none. The fit misses the energies by 0.33 meV per spin, where those energies span 16 meV per spin. So large a misfit could hide weak couplings that matter, so the results are rough.", "All of one atom's couplings add up to: Ru +10.3 meV. In such a sum each counts as positive where it favours this order. In the model, parallel spins lie 16 meV per spin above this order, with the structure held.", "In the model this order is stable against every small turn, so no spiral, canting or other order lies lower.", "Couplings that oppose this order cancel 36% of those that favour it. The Monte Carlo's figure is sensitive to errors in that share.", "The remaining notes are on the crystal's structure and ground state.", "The crystal's relaxation began in space group Fm-3m with 9 atoms in the primitive cell, and didn't keep that symmetry.", "Against the structure on which the magnetic orders were first compared, the lowest one's relaxation strains the crystal by up to 3.7% and shifts atoms by up to 0.06 Å."]}, "run_times": {"this_property": ["r²SCAN+rVV10 single point, 12 runs (spin-polarised): from 9 s (18 atoms, 54 k-points) to 56 s (36 atoms, 3×3×3 k-mesh) on 16 vCPUs (Intel Xeon), summing to 6.0 min.", "UppASD, classical Heisenberg Monte Carlo temperature scan with the model's ground state and spin waves (2 spins and 12 couplings per cell, supercells of some thousands of spins): 20 s on 16 vCPUs (AMD EPYC).", "Together these used 1.7 vCPU-hours."]}}